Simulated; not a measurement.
{"formula": "K2La2O(BO3)2", "space_group": "P2_1/c", "property": "orbital make-up of the electronic states", "method": {"name": "r²SCAN, with Löwdin's projections of the states", "program": "our DFT code", "known_error": "In our tests on 61 crystals, our DFT code and VASP agreed within 0.05 eV on a centre and 1 point on a share nine times in ten, but another choice of orbitals often changes a share by 10 to 60% of itself, and typically moves a centre by 0.1 eV, or by 0.3 for an early metal's d and 0.7 for a metal's p."}, "notes": ["Our DFT code projects the states on free atoms' orbitals, made orthogonal by Löwdin's method, and our own script averages over energy, so counts and shares are approximate.", "A shell's centre is the mean energy of the middle 80% of its filled states, over all its element's atoms, and its marks are the means around their 10% and 90% points. Its count includes its share of the bonds, so a formally empty shell has one too.", "What a shell has below the lowest energy that is counted, as in the 2s bands of N, O and F, is left out, so its count can be short.", "Energies are from the valence-band top, and states are counted down to −12 eV, or −17 for K 3p. A shell may have gaps between its marks, so its centre is a mean and needn't be a level. Weight in a distant band can pull a mark far out, and the centre too.", "The shares of the highest filled and the lowest empty state are means over any states that are degenerate with them. Those within 0.3 eV can differ, since a flatter band nearby can outweigh that state.", "The rest of the states lies in shells that aren't named, such as most elements' outer s, or in no orbital, as between the atoms. At the lowest empty state it is so large that the named shells are a poor description. Most metals' empty p shells aren't projected on, so their neighbours' counts and shares take in part of that weight.", "The d shell of La is wide enough to take in part of the neighbours' states, so its weight in the filled states can be too high.", "The f shell of La is empty in the free atom, so its count is mixed in from other states, and its weight in the filled states depends much on the projection.", "r²SCAN puts the empty f levels of La too low, so their share of the lowest empty states can be too high.", "The remaining notes are on the crystal's structure and ground state.", "The gap in r²SCAN is typically 20 to 30% too narrow, by our tests."], "structure": {"cell": {"a": 11.423, "b": 6.699, "c": 10.832, "beta": 117.26}, "sites": [["K", "4e", 0.0327, 0.0624, 0.2647], ["K", "4e", 0.1173, 0.7445, 0.0549], ["La", "4e", 0.321, 0.0824, 0.9142], ["La", "4e", 0.4802, 0.5463, 0.1795], ["B", "4e", 0.1941, 0.2469, 0.0879], ["B", "4e", 0.3029, 0.6536, 0.8537], ["O", "4e", 0.121, 0.1496, 0.9641], ["O", "4e", 0.1406, 0.1525, 0.6605], ["O", "4e", 0.1988, 0.7455, 0.8585], ["O", "4e", 0.332, 0.2424, 0.1388], ["O", "4e", 0.3495, 0.0327, 0.4118], ["O", "4e", 0.3659, 0.7491, 0.287], ["O", "4e", 0.4731, 0.6193, 0.5978]], "relaxed_in": "r²SCAN", "starting_structure": "a calculated one from the Materials Project"}, "values": {"filled_shells": {"K 3p": {"electrons_per_atom": 6.0, "centre_eV": -12.16, "lower_mark_eV": -12.5, "upper_mark_eV": -11.9}, "La 5d": {"electrons_per_atom": 1.1, "centre_eV": -2.43, "lower_mark_eV": -4.9, "upper_mark_eV": -0.8}, "La 4f": {"electrons_per_atom": 0.2, "centre_eV": -1.37, "lower_mark_eV": -4.1, "upper_mark_eV": -0.3}, "B 2p": {"electrons_per_atom": 1.0, "centre_eV": -4.0, "lower_mark_eV": -4.7, "upper_mark_eV": -3.2}, "O 2p": {"electrons_per_atom": 4.9, "centre_eV": -2.16, "lower_mark_eV": -4.9, "upper_mark_eV": -0.5}}, "shares_within_0.3_eV_of_the_valence_band_top_percent": {"O 2p": 92, "La 4f": 2, "La 5d": 2, "the rest": 3}, "shares_within_0.3_eV_of_the_conduction_band_bottom_percent": {"La 5d": 43, "La 4f": 35, "O 2p": 5, "B 2p": 2, "the rest": 15}, "shares_of_the_highest_filled_state_percent": {"O 2p": 94, "La 4f": 1, "La 5d": 1, "the rest": 4}, "shares_of_the_lowest_empty_state_percent": {"La 5d": 34, "La 4f": 12, "O 2p": 5, "the rest": 48}}, "ground_state": {"method": "r²SCAN", "program": "our DFT code", "energy_above_hull_meV_per_atom": 0, "magnetic_order": "none"}, "notes_on_the_results": {"notes": ["The highest energy at which K 3p holds most of the states is −11.84 eV, and the next band begins 6.00 eV above that."]}, "run_times": {"this_property": ["Our DFT code, r²SCAN single point with density of states (52 atoms, 36 k-points, 324-point k-mesh for the density of states): 3.5 min on 16 vCPUs (AMD EPYC)."]}}